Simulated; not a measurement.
{"formula": "Ag3BO3", "space_group": "R-3c", "property": "point defect", "of": {"defect": "F on O's site"}, "method": {"name": "r²SCAN supercell at one k-point, searched from several starting structures in PBEsol, corrected for its size, and set against HSE06's band edges", "program": "VASP 6.6.1, with our DFT code for the band edges and the permittivity, and pydefect 0.10.1 for the correction"}, "notes": ["Charges from +1 to −1 were calculated, in a supercell of 56 atoms whose images lie 9.9 Å apart. There, at one mean-value k-point, away from Γ, VASP relaxed eight defect structures with PBEsol, and then, with r²SCAN, the best at each charge that the defect held. A relaxation stops, often at its first step in the second functional, once it is predicted to gain under 4 meV more in the first or 8 meV in the second, and that gain is counted. One that runs out of steps may have up to 50 meV left. The size correction (after Kumagai and Oba) uses a static permittivity of 9.0 to 14.2 by axis.", "Only the nearest neighbours are listed, so longer bonds may be left out.", "The remaining notes are on the crystal's structure and ground state.", "r²SCAN puts Cu's and Ag's filled d levels too high, so such a compound's gap is typically 0.8 to 1.5 eV too narrow, and can close."], "caution": "Some of these results are doubtful; see the notes after them.", "structure": {"cell": {"a": 9.93, "c": 13.399}, "sites": [["Ag", "36f", 0.0025, 0.4945, 0.1232], ["B", "12c", 0, 0, 0.1252], ["O", "36f", 0.0093, 0.143, 0.1247]], "relaxed_in": "r²SCAN", "starting_structure": "a measured one from the Crystallography Open Database"}, "values": {"host_band_gap_eV": 2.21, "stable_charges": [1, -1], "transition_levels": [{"charges": "+1/-1", "above_valence_band_eV": 1.93, "below_conduction_band_eV": 0.28}], "formation_energy_with_fermi_level_at_valence_band_top_eV": {"+1": 0.27, "-1": 4.14}, "formation_energy_with_fermi_level_in_mid_gap_eV": 1.38, "growth_for_these_energies": {"chemical_potentials_from_elements_at_0_K_eV": {"F": -2.43, "O": -0.35}, "in_equilibrium_with": ["solid Ag₂F from the Materials Project", "solid Ag₃O from the Materials Project", "solid Ag₃B₅O₉ from the Materials Project"]}}, "ground_state": {"method": "r²SCAN", "program": "our DFT code", "energy_above_hull_meV_per_atom": 0, "magnetic_order": "none"}, "notes_on_the_results": {"notes": ["Aligned by the mean electrostatic potential, HSE06's valence-band top lies 0.73 eV below r²SCAN's, and its conduction-band bottom 0.28 eV above r²SCAN's, whose gap is 1.20 eV with the supercell's settings. Unless it is said below, a deep level stays put while those edges move, so its depth changes by that edge's shift.", "The level (+1/−1) takes more than one electron at once (negative U), and there the charge 0 lies 0.21 eV higher by a hydrogen-like estimate.", "At a charge of +1, it has 1 B at 1.42 Å, where O had 1 B at 1.38 Å and 2 Ag at 2.13 Å (of which 2 Ag are now 2.40 to 2.47 Å away). At a charge of −1, it has 1 B at 1.39 Å, where O had 1 B at 1.38 Å and 2 Ag at 2.13 Å (of which 2 Ag are now 2.54 to 2.80 Å away), and lies 0.8 Å off the site.", "By these energies the crystal can't form from O₂ at 1000 K and 1 bar (−1.10 eV for O), so the growth that needs the least of that gas is taken, whether or not it is the best."], "on_the_method": {"known_error": "Twenty donors' levels were 0.15 eV from measured ones on average, but the seven deeper than 0.1 eV were 0.4 off and the worst 1.4; formation energies were 0.5 eV off for Schottky and Frenkel pairs, nearly all in halides, and a like calculation of neutral oxygen vacancies was 0.8 eV off."}}, "run_times": {"this_property": ["Our DFT code, r²SCAN single point (28 atoms, 32 k-points): 12 s on 4 vCPUs (AMD EPYC).", "Our DFT code, HSE06 single point with band energies (28 atoms, 50 k-points, bands at 2 k-points): 3.4 min on 16 vCPUs (AMD EPYC).", "Our DFT code, r²SCAN single point with band energies (28 atoms, 54 k-points, bands at 4 k-points): 17 s on 4 vCPUs (AMD EPYC).", "Our DFT code, r²SCAN DFPT Γ-point phonons, permittivity and Born charges with their ground state (28 atoms, 80 k-points, further k-points of its own for the field's response): 3.0 min on 16 vCPUs (AMD EPYC).", "pydefect, finite-size charge corrections, 7 runs: 3 s each on 4 vCPUs (AMD EPYC), summing to 21 s.", "Its runs, timed or not, include those on the perfect crystal, and any on an element, but not those behind its hull of competing phases."]}}